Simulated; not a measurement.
{"step": "Rh(EtCp)(cod)* → Rh(EtCp)* + cod*", "abbreviations": {"EtCp": "ethylcyclopentadienyl, C7H9", "cod": "1,5-cyclooctadiene, C8H12"}, "face": "Rh(211)", "about": "Part of a network of reactions for the thermal atomic layer deposition of Rh on itself. The slab was cut from the crystal at rev-vdW-DF2's lattice (a = 3.811 Å), and is 8.4 Å thick, with its lowest 50% of atoms held. It has (111) terraces three atoms wide, between (100) steps. In rev-vdW-DF2's tests of this slab with Cl, CO and an adatom, a finer k-mesh than the energies' moved an energy of adsorption by up to 0.02 eV (1.3%), a wider cell (where the site was the same) by 0.006 eV (0.4%), and more held layers by 0.03 eV (1.7%), where the percentages are of those energies' mean size. The clean slab has no moment in rev-vdW-DF2, but r²SCAN+rVV10 has a magnetic state that is 2 meV an atom lower, which isn't used.", "method": "Plane-wave PAW DFT in our DFT code. rev-vdW-DF2 made the structures and vibrations, from starts that learned potentials proposed, and r²SCAN+rVV10, optB88-vdW and RPBE are single points on those structures. optB88-vdW is close kin to rev-vdW-DF2, so their agreement shows little, and RPBE has no dispersion, so it binds large fragments too weakly. A star marks what is adsorbed. Each fragment is alone in its cell on a clean face, where a film that grows is crowded and rough. Energies are electronic, with no zero-point energy unless they say so. The slab is Rh120, with its lowest 60 atoms held, in a cell of 1.78 nm² by 27.5 Å, with a dipole correction. Its k-mesh is 2×2 shifted for structures and 2×2 shifted for energies, which are extrapolated from a Gaussian smearing of 0.2 eV. Each energy had a search for lower electronic states. rev-vdW-DF2's also tested for a magnet, and the other methods have spin only where it found one. Wavenumbers are with the slab held still, so by the reduced mass the stretch of a bond to one of its atoms is too low, by up to about half where that atom is much the lighter. Reactants and products are each at their lowest found, and apart, from runs that aren't among those timed here. For a metal complex that any cycle doses, a whole silane, H2, O2, O3 and N2O, that is only among the forms in which it lands from the gas. Free molecules and solids were relaxed in rev-vdW-DF2 too, in cells and meshes of their own, and each method has one cutoff for them and the slab. Atoms count as bonded within 1.22 times the sum of their covalent radii plus 0.1 Å, and hollows of different stacking aren't told apart.", "search": "The learned potential PET-MAD began 32 scans, and refined the lowest, which it also tried at 24 other places. Another learned potential climbed from 32 copies of the lowest tops. A second search began from a low pose of Rh(EtCp)(cod)* that DFT had relaxed. DFT tried 2 of the lowest paths, and a lower one may exist. Moves between sites and conformers are taken to be faster than the step. One calculator jumped between all these structures, which is the likely cause of any warning on its trajectory's energy.", "known_errors": ["Against 15 barriers of small molecules on Ru, Rh, Ir and NiAl, derived from measurements (three are those of functionals that match molecular beams, one of them RPBE), the mean absolute error was 0.41 eV (46% of the mean size) in rev-vdW-DF2, 0.50 (55%) in r²SCAN+rVV10, 0.35 (39%) in optB88-vdW and 0.16 (18%) in RPBE. On average rev-vdW-DF2 put the 7 from the gas 0.56 eV (77%) too low, the 5 splittings on the surface 0.29 eV (31%) too low and the 3 recombinations 0.28 eV (22%) too high. In rev-vdW-DF2, 29 differences between them of over 0.2 eV (0.87 on average) were 58% off, and 86% had the right sign. So rev-vdW-DF2 missed our pass mark (0.2 eV and 25%, with differences under 50% off and 85% right in sign). RPBE met it. Trends between faces are barely tested. No measured case had a halogen, a precursor or a large ligand, or was on Mo or a silicide.", "In all 26 whole reactions that were checked against tabulated enthalpies (of metal halides, carbonyls and RuO₄), all four methods put the way from the gaseous precursor to the film too far uphill, by a mean 1.6 to 1.9 eV a molecule (47% to 57% of the mean size). Their spread doesn't show this error, and how it's shared among the steps is unknown.", "A random 162 steps were searched again on PET-MAD alone, about three times as hard and from another seed. In rev-vdW-DF2 its top was over 0.1 eV lower (about 14% of a typical barrier) in 24, and that much higher in 11. Only 10 of the lower ones were converged saddles that lead to the products, and those were at most 0.5 eV lower.", "As a test of the program alone, VASP made r²SCAN+rVV10 single points on the same structures for 1099 steps of smaller fragments without spin. Its barriers differed from our DFT code's by a mean 0.004 eV (0.6% of their mean size), and by at most 0.03."], "outcome": "The top is a saddle that was converged on DFT's forces, with a negative curvature along its mode. DFT relaxations from its two sides gave the structures before and after it. Those could stop at 0.05 eV/Å, so either may be a shelf and no true minimum. It's the highest point of a path of several stages, not all of which DFT followed. The reactants are still whole on both sides of this saddle, so it only changes how they're bound. A further search went on from there towards the products, and its top lies 0.09 eV lower in rev-vdW-DF2, though that is no converged saddle.", "top_above_the_reactants_eV": {"rev-vdW-DF2": 0.43, "r²SCAN+rVV10": 0.47, "optB88-vdW": 0.45, "RPBE": 0.39, "range": "0.08 eV, 18% of their mean size (0.04 eV without RPBE)"}, "top_above_the_free_molecule_eV": {"rev-vdW-DF2": -2.82, "r²SCAN+rVV10": -3.42, "optB88-vdW": -2.72, "RPBE": 0.7, "range": "4.12 eV, 171% of their mean size (0.70 eV without RPBE)", "signs": "differ, but only by RPBE's"}, "reaction_energy_eV": {"rev-vdW-DF2": -1.61, "r²SCAN+rVV10": -1.7, "optB88-vdW": -1.68, "RPBE": -2.25, "range": "0.64 eV, 35% of their mean size (0.09 eV without RPBE)", "signs": "agree"}, "rates": {"about": "By transition-state theory, at kT/h over the highest in free energy of the top and the two sides, with no tunnelling, diffusion or count of equivalent paths. Where two fragments meet, a constant is per site, and is to be multiplied by both coverages. The adsorbate's atoms vibrate harmonically on a rigid slab, with imaginary modes and those under 50 cm⁻¹ raised to that, which understates the entropy of what is loosely bound.", "°C": [200, 300, 400], "forward": {"rev-vdW-DF2_zero_point_change_to_the_top_eV": -0.03, "rev-vdW-DF2_prefactor_over_the_top_at_300_°C_per_s": "2.3e+12", "log10_rate_constant_per_s": {"rev-vdW-DF2": [8.1, 8.8, 9.4], "r²SCAN+rVV10": [7.6, 8.5, 9.0], "optB88-vdW": [7.8, 8.6, 9.2], "RPBE": [8.4, 9.1, 9.6], "range": [0.8, 0.6, 0.6], "range_without_RPBE": [0.5, 0.3, 0.4]}}, "backward": {"rev-vdW-DF2_zero_point_change_to_the_top_eV": -0.09, "rev-vdW-DF2_prefactor_over_the_top_at_300_°C_per_s": "4.2e+11", "log10_rate_constant_per_s": {"rev-vdW-DF2": [-9.1, -5.5, -2.9], "r²SCAN+rVV10": [-10.5, -6.7, -3.9], "optB88-vdW": [-10.0, -6.3, -3.6], "RPBE": [-15.6, -10.8, -7.5], "range": [6.5, 5.3, 4.6], "range_without_RPBE": [1.4, 1.2, 1.0]}}, "from_the_gas": {"about": "Of an ideal gas that is trapped at every collision, and then either leaves or takes this step, on 15 sites a nm².", "collisions_per_site_and_s_at_10_Pa": [4600.0, 4200.0, 3900.0], "log10_chance_per_collision": {"rev-vdW-DF2": [0.0, 0.0, 0.0], "r²SCAN+rVV10": [0.0, 0.0, 0.0], "optB88-vdW": [0.0, 0.0, 0.0], "RPBE": [-12.9, -11.8, -11.0], "range": [12.9, 11.8, 11.0], "range_without_RPBE": [0.0, 0.0, 0.0]}}}, "in_rev-vdW-DF2": {"apart": {"Rh(EtCp)(cod)*": "Rh to 5 Rh; C to 1 Rh (×5)", "Rh(EtCp)*": "Rh to 5 Rh; C to 1 Rh (×4)", "cod*": "C to 1 Rh (×4)"}, "along_the_path": {"before": {"eV_against_the_top_on_the_structures_mesh": 0.0, "parting_Rh1–C18_Å": 2.22, "bonded": "Rh to 5 Rh; C to 1 Rh (×5); C to 2 Rh; H to 1 Rh (×2)"}, "top": {"eV_against_the_top_on_the_structures_mesh": 0.0, "parting_Rh1–C18_Å": 2.22, "bonded": "Rh to 5 Rh; C to 1 Rh (×5); C to 2 Rh; H to 1 Rh (×2)"}, "after": {"eV_against_the_top_on_the_structures_mesh": -0.58, "parting_Rh1–C18_Å": 2.49, "bonded": "Rh to 5 Rh; C to 1 Rh (×6); C to 2 Rh (×2); H to 1 Rh (×2)"}}, "at_the_top": {"bonds_to_the_slab_Å": {"Rh1–Rh(s)": [2.67, 2.69, 2.7, 2.7, 2.71], "C9–Rh(s)": [2.18], "C10–Rh(s)": [2.26, 2.42], "C12–Rh(s)": [2.04], "C14–Rh(s)": [2.25], "H23–Rh(s)": [2.01], "C28–Rh(s)": [2.1], "C30–Rh(s)": [2.31], "H31–Rh(s)": [1.91]}, "own_bonds_Å": {"C2–C6": 1.53, "C6–C9": 1.51, "C9–C10": 1.46, "C10–C12": 1.47, "C12–C14": 1.48, "Rh1–C16": 2.18, "C9–C16": 1.5, "C14–C16": 1.49, "Rh1–C18": 2.22, "Rh1–C20": 2.34, "C18–C20": 1.4, "C20–C22": 1.51, "C22–C25": 1.54, "C25–C28": 1.51, "Rh1–C30": 2.42, "C28–C30": 1.48, "C30–H31": 1.15, "C30–C32": 1.53, "C18–C35": 1.51, "C32–C35": 1.54}, "bader_charge_e": -0.2, "bader_charges_e": {"Rh1": 0.24, "C2": 0.03, "C6": 0.04, "C9": -0.05, "C10": -0.15, "C12": -0.1, "C14": -0.09, "C16": -0.08, "C18": -0.08, "C20": -0.08, "C22": 0.03, "C25": 0.05, "C28": -0.09, "C30": -0.17, "C32": 0.06, "C35": 0.04}, "work_function_eV": {"clean": 5.14, "with_it": 4.09}, "d_band_centre_of_the_bonded_atoms_when_clean_eV": -1.72, "largest_move_of_a_slab_atom_Å": 0.35, "wavenumbers_cm-1": "14i 68 79 84 95 106 114 132 148 161 177 181 200 211 215 236 254 282 299 318 325 332 342 368 439 458 516 552 558 576 605 622 671 730 735 747 762 767 783 793 801 811 837 843 870 874 892 920 934 938 942 950 959 991 1006 1015 1023 1034 1061 1095 1115 1131 1136 1157 1169 1184 1188 1203 1211 1241 1250 1252 1259 1266 1291 1299 1304 1309 1319 1338 1348 1352 1372 1379 1422 1423 1440 1443 1455 1476 2379 2604 2760 2838 2872 2876 2878 2897 2903 2934 2937 2961 2963 2969 2984 2989 2997 2999 3007 3058 3100", "structure_Å": "Rh1 0.00 0.00 0.99; C2 -0.16 4.24 3.46; H3 -1.03 4.87 3.72; H4 0.75 4.77 3.78; H5 -0.23 3.31 4.04; C6 -0.13 3.99 1.95; H7 -0.08 4.96 1.42; H8 -1.08 3.52 1.62; C9 1.02 3.11 1.51; C10 2.39 3.61 1.57; H11 2.60 4.63 1.95; C12 3.31 2.49 1.78; H13 4.17 2.58 2.47; C14 2.49 1.26 1.75; H15 2.89 0.40 2.29; C16 1.06 1.67 1.91; H17 0.66 1.55 2.93; C18 0.54 -0.79 2.99; H19 1.59 -0.50 3.10; C20 0.31 -1.95 2.24; H21 1.17 -2.38 1.71; C22 -0.74 -2.97 2.61; H23 -0.74 -3.78 1.84; H24 -0.36 -3.50 3.51; C25 -2.19 -2.51 2.87; H26 -2.85 -3.38 2.73; H27 -2.31 -2.20 3.93; C28 -2.66 -1.39 1.97; H29 -3.75 -1.40 1.84; C30 -2.13 -0.02 2.15; H31 -2.96 0.72 1.88; C32 -1.62 0.45 3.52; H33 -2.46 0.36 4.24; H34 -1.40 1.52 3.43; C35 -0.39 -0.30 4.07; H36 0.16 0.38 4.75; H37 -0.71 -1.15 4.70; Rh(s) -0.14 1.43 -1.31; Rh(s) 0.42 -1.21 -1.38; Rh(s) 2.27 0.56 -0.38; Rh(s) -2.34 1.02 0.10; Rh(s) -1.87 -1.66 0.05; Rh(s) 1.70 3.24 -0.56; Rh(s) 3.59 5.03 0.02; Rh(s) 4.23 2.33 -0.04; Rh(s) -1.28 -4.33 -0.02"}}, "notes": ["Whatever has over nine atoms other than H is in a wider cell than the rest. Each energy is taken against its own cell's clean slab.", "In RPBE the reactant lies above the free molecule at this structure, so that method's rates here mean little."], "doubts": ["Some of these results are doubtful; see the notes after them."], "notes_on_the_results": {"doubts": ["Rh(EtCp)(cod)* has a ring that lies on the slab, and holds its Rh by only one carbon, so it's well on the way to splitting.", "Rh(EtCp)* has a ring that lies on the slab, and holds its Rh by only one carbon, so it's well on the way to splitting."]}, "run_times": ["a search for a fragment's poses with the learned potential PET-MAD (157 atoms): 3,440 s on 16 vCPUs (AMD EPYC).", "a search for a step's saddles with the learned potential PET-MAD, 3 runs (157 atoms): 3,150 to 6,731 s each on 16 vCPUs (AMD EPYC, Intel Xeon).", "rev-vdW-DF2 search for a saddle and its ends in our DFT code, with the learned potential PET-MAD choosing the steps, 3 runs (157 atoms): 6,458 to 24,366 s each on 16 vCPUs (AMD EPYC, Intel Xeon).", "rev-vdW-DF2 relaxation of a slab in our DFT code (120 atoms): 124 s on 16 vCPUs (AMD EPYC).", "rev-vdW-DF2 single point on a slab in our DFT code, with a search for lower electronic states, 3 runs (120 to 157 atoms): 92 to 1,005 s each on 16 vCPUs (AMD EPYC, Intel Xeon).", "r²SCAN+rVV10 single point on a slab in our DFT code, with a search for lower electronic states, 2 runs (120 to 157 atoms): 231 to 1,326 s each on 16 vCPUs (AMD EPYC, Intel Xeon).", "optB88-vdW single point on a slab in our DFT code, with a search for lower electronic states, 2 runs (120 to 157 atoms): 150 to 167 s each on 16 vCPUs (AMD EPYC).", "RPBE single point on a slab in our DFT code, with a search for lower electronic states, 2 runs (120 to 157 atoms): 76 to 180 s each on 16 vCPUs (AMD EPYC, Intel Xeon).", "searches for saddles and their ends with a learned potential, and not DFT (157 atoms): 42 s on one shared H100.", "rev-vdW-DF2 force constants of an adsorbate by finite differences in our DFT code, 7 runs (157 atoms): 1,703 to 6,867 s each on 16 vCPUs (AMD EPYC, Intel Xeon)."]}